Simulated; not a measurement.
{"material": "monolayer antimonene on CoSi₂(110)", "family": "contacts to monolayer semiconductors", "design": {"channel": "antimonene", "contact": "CoSi2", "face": "(110)"}, "system": "monolayer antimonene on CoSi₂(110)", "channel": "antimonene", "contact": "CoSi₂", "contact_structure": "fluorite", "contact_face": "(110)", "method": "One unstrained sheet on a slab of the contact, relaxed in r²SCAN+rVV10 by our DFT code, with 0.1 eV of Gaussian smearing, from a structure that the learned potential PET-MAD had chosen and relaxed. The free sheet's HSE06 band edges, with spin–orbit shifts from r²SCAN in VASP, are placed by the electrostatic potential at the sheet's innermost atoms. The values are the cells' weighted mean.", "check_against_measurements": {"summary": "Against published spectra of 18 monolayers on clean conductors (such as those of Bruix et al.), hole barriers were 0.20 eV off (root mean square, and 0.64 at worst), and the change from one channel to another 0.13 eV off, while three monolayer transistors' electron barriers (Xing et al. and Liu et al.) were 0.16 to 0.63 eV under the calculated ones. The change from one contact to another is much less sure: in those spectra it was 0.23 eV off, no better than predicting no change (0.20), and in devices, mostly of thicker flakes that were calculated as one sheet, it was 0.34 eV off against 0.42, a gain that rests on one laboratory's series, with only 5 of 14 large calculated changes measured at half their size or more. One more measured contact gave no result, as its relaxation didn't settle. A later comparison, with one spectrum each of MoSSe, WSSe, PtTe₂, phosphorene, arsenene and PbI₂ (such as that of Sakano et al.), was worse: their hole barriers were 0.38 eV off (0.73 for phosphorene), and a change of channel 0.41 eV, against 0.73 for predicting none. Beyond those, only the dichalcogenides of Mo and W, PtSe₂, InSe and GaSe were compared. The other properties, the metallic compounds and most of the other contacts weren't.", "properties": {"electron barrier": {"bar": "missed, with an error of 0.23 eV in a change of contact in spectra, against 0.20 for predicting no change, though it met the bar in devices and, over all the spectra, for a change of channel", "least_change_taken_as_resolved": "0.45 eV"}, "hole barrier": {"bar": "missed, with an error of 0.23 eV in a change of contact in spectra, against 0.20 for predicting no change, though it met the bar in devices and, over all the spectra, for a change of channel", "least_change_taken_as_resolved": "0.45 eV"}}, "failed": {"a barrier's change between two contacts, against spectra": "an error in a change of 0.23 eV, against a bar of 0.40 and 0.20 for predicting no change, though it beat that against devices"}}, "limits": "This is an ideal, clean and static contact to an undoped sheet, unlike a metal that is evaporated straight onto one. The free sheet's edges are moved rigidly, which leaves out the contact's screening of the gap and the mixing of their states. Barriers read from transistors can be far lower. Only pure Fe, Co and Ni have spin, and no charge density wave is looked for. The sheet can shift one thin slab's work function by up to about 0.3 eV.", "caution": "Some of these results are doubtful; see the notes after them.", "definitions": "The electron barrier is the sheet's conduction edge less the Fermi level, and the hole barrier the Fermi level less its valence edge. The spacing is between the two facing planes of atoms. The work of separation parts the two without letting either relax.", "free_sheet": {"structure": "buckled honeycomb", "lattice_A": [4.071, 4.071], "ionisation_energy_eV": 4.9, "electron_affinity_eV": 3.431}, "values": {"electron_barrier_eV": 0.91, "hole_barrier_eV": 0.56, "work_function_of_slab_underside_eV": 5.006, "vacuum_level_change_on_adding_sheet_eV": -0.557, "rigid_work_of_separation_J_per_m2": 1.414, "spacing_between_outer_planes_A": 2.373}, "cells": [{"contact_thickness": "5 planes", "contact_strains": [0.0279, -0.0361], "area_A2": 157.85, "weight": 0.5, "values": {"electron_barrier_eV": 0.91, "hole_barrier_eV": 0.559, "work_function_of_slab_underside_eV": 5.015, "vacuum_level_change_on_adding_sheet_eV": -0.566, "rigid_work_of_separation_J_per_m2": 1.418, "spacing_between_outer_planes_A": 2.373}, "largest_force_eV_per_A": 0.022, "structure_from_learned_potential": {"cell_A": [[-2.035, 10.576, 0.0], [-14.247, -3.525, 0.0], [0.0, 0.0, 25.97]], "symbols": ["Sb", "Sb", "Sb", "Sb", "Sb", "Sb", "Sb", "Sb", "Sb", "Sb", "Sb", "Sb", "Sb", "Sb", "Sb", "Sb", "Sb", "Sb", "Sb", "Sb", "Sb", "Sb", "Si", "Si", "Si", "Si", "Si", "Si", "Si", "Si", "Co", "Co", "Co", "Co", "Co", "Co", "Co", "Co", "Si", "Si", "Si", "Si", "Si", "Si", "Si", "Si", "Si", "Si", "Si", "Si", "Si", "Si", "Si", "Si", "Co", "Co", "Co", "Co", "Co", "Co", "Co", "Co", "Si", "Si", "Si", "Si", "Si", "Si", "Si", "Si", "Si", "Si", "Si", "Si", "Si", "Si", "Si", "Si", "Co", "Co", "Co", "Co", "Co", "Co", "Co", "Co", "Si", "Si", "Si", "Si", "Si", "Si", "Si", "Si", "Si", "Si", "Si", "Si", "Si", "Si", "Si", "Si", "Co", "Co", "Co", "Co", "Co", "Co", "Co", "Co", "Si", "Si", "Si", "Si", "Si", "Si", "Si", "Si", "Si", "Si", "Si", "Si", "Si", "Si", "Si", "Si", "Co", "Co", "Co", "Co", "Co", "Co", "Co", "Co", "Si", "Si", "Si", "Si", "Si", "Si", "Si", "Si"], "positions_A": [[-28.001, 2.423, 17.02], [-25.752, 3.515, 18.419], [-29.049, 6.089, 16.422], [-27.26, 6.908, 18.528], [-24.226, 1.889, 16.498], [-21.984, 2.252, 18.4], [-25.384, 5.655, 16.554], [-23.282, 6.618, 18.338], [-26.722, 9.357, 17.052], [-24.635, 10.042, 18.97], [-19.373, 1.927, 17.058], [-17.354, 3.208, 18.649], [-21.372, 5.086, 16.924], [-19.647, 6.881, 18.305], [-22.76, 9.117, 17.024], [-20.762, 10.278, 18.737], [-15.128, 2.005, 17.092], [-12.94, 3.461, 18.293], [-17.543, 5.52, 17.029], [-15.798, 6.691, 18.965], [-18.827, 9.318, 16.85], [-16.553, 9.47, 18.688], [-1.068, 5.26, 14.467], [0.019, 0.004, 14.431], [-4.638, 4.346, 14.48], [-3.563, -0.847, 14.458], [-8.216, 3.529, 14.439], [-7.147, -1.754, 14.43], [-11.818, 2.641, 14.443], [-10.746, -2.67, 14.424], [-6.174, 2.594, 14.6], [-7.105, 7.994, 14.535], [-9.721, 1.793, 14.608], [-10.667, 7.062, 14.548], [-13.229, 0.825, 14.557], [-14.203, 6.123, 14.572], [-2.564, 3.448, 14.567], [-3.518, 8.841, 14.584], [-5.037, 7.129, 14.419], [-4.099, 1.722, 14.461], [-8.554, 6.264, 14.402], [-7.674, 0.89, 14.411], [-12.136, 5.256, 14.473], [-11.126, 0.058, 14.387], [-1.468, 7.954, 14.43], [-0.492, 2.641, 14.423], [-13.993, 4.847, 12.636], [-12.975, -0.441, 12.636], [-3.307, 7.491, 12.636], [-2.29, 2.203, 12.636], [-6.869, 6.61, 12.636], [-5.852, 1.322, 12.636], [-10.431, 5.729, 12.636], [-9.413, 0.441, 12.636], [-4.834, 5.729, 12.632], [-3.816, 0.441, 12.632], [-8.396, 4.847, 12.632], [-7.378, -0.441, 12.632], [-11.958, 3.966, 12.632], [-10.94, -1.322, 12.632], [-1.272, 6.61, 12.632], [-0.254, 1.322, 12.632], [-1.781, -0.441, 12.636], [-2.799, 4.847, 12.636], [-5.343, -1.322, 12.636], [-6.36, 3.966, 12.636], [-8.904, -2.203, 12.636], [-9.922, 3.085, 12.636], [-12.466, -3.085, 12.636], [-13.484, 2.203, 12.636], [-12.721, 7.932, 10.754], [-11.703, 2.644, 10.754], [-16.282, 7.05, 10.754], [-15.265, 1.763, 10.754], [-5.597, 9.694, 10.754], [-4.58, 4.407, 10.754], [-9.159, 8.813, 10.754], [-8.141, 3.525, 10.754], [-3.562, 8.813, 10.749], [-2.544, 3.525, 10.749], [-7.124, 7.932, 10.749], [-6.106, 2.644, 10.749], [-10.685, 7.05, 10.749], [-9.668, 1.763, 10.749], [-14.247, 6.169, 10.749], [-13.23, 0.881, 10.749], [-0.509, 2.644, 10.754], [-1.526, 7.932, 10.754], [-4.071, 1.763, 10.754], [-5.088, 7.05, 10.754], [-7.632, 0.881, 10.754], [-8.65, 6.169, 10.754], [-11.194, 0.0, 10.754], [-12.212, 5.288, 10.754], [-9.413, 0.441, 8.853], [-10.431, 5.729, 8.853], [-12.975, -0.441, 8.853], [-13.993, 4.847, 8.853], [-2.29, 2.203, 8.853], [-3.307, 7.491, 8.853], [-5.852, 1.322, 8.853], [-6.869, 6.61, 8.853], [-0.254, 1.322, 8.898], [-1.272, 6.61, 8.898], [-3.816, 0.441, 8.898], [-4.834, 5.729, 8.898], [-7.378, -0.441, 8.898], [-8.396, 4.847, 8.898], [-10.94, -1.322, 8.898], [-11.958, 3.966, 8.898], [-13.484, 2.203, 8.853], [-12.466, -3.085, 8.853], [-2.799, 4.847, 8.853], [-1.781, -0.441, 8.853], [-6.36, 3.966, 8.853], [-5.343, -1.322, 8.853], [-9.922, 3.085, 8.853], [-8.904, -2.203, 8.853], [-8.141, 3.525, 7.052], [-7.124, -1.763, 7.052], [-11.703, 2.644, 7.052], [-10.685, -2.644, 7.052], [-1.018, 5.288, 7.052], [0.0, 0.0, 7.052], [-4.58, 4.407, 7.052], [-3.562, -0.881, 7.052], [-13.23, 0.881, 7.0], [-14.247, 6.169, 7.0], [-2.544, 3.525, 7.0], [-3.562, 8.813, 7.0], [-6.106, 2.644, 7.0], [-7.124, 7.932, 7.0], [-9.668, 1.763, 7.0], [-10.685, 7.05, 7.0], [-12.212, 5.288, 7.052], [-11.194, 0.0, 7.052], [-15.774, 4.407, 7.052], [-14.756, -0.881, 7.052], [-5.088, 7.05, 7.052], [-4.071, 1.763, 7.052], [-8.65, 6.169, 7.052], [-7.632, 0.881, 7.052]]}, "structure_after_dft": {"cell_A": [[-2.035, 10.576, 0.0], [-14.247, -3.525, 0.0], [0.0, 0.0, 25.97]], "symbols": ["Sb", "Sb", "Sb", "Sb", "Sb", "Sb", "Sb", "Sb", "Sb", "Sb", "Sb", "Sb", "Sb", "Sb", "Sb", "Sb", "Sb", "Sb", "Sb", "Sb", "Sb", "Sb", "Si", "Si", "Si", "Si", "Si", "Si", "Si", "Si", "Co", "Co", "Co", "Co", "Co", "Co", "Co", "Co", "Si", "Si", "Si", "Si", "Si", "Si", "Si", "Si", "Si", "Si", "Si", "Si", "Si", "Si", "Si", "Si", "Co", "Co", "Co", "Co", "Co", "Co", "Co", "Co", "Si", "Si", "Si", "Si", "Si", "Si", "Si", "Si", "Si", "Si", "Si", "Si", "Si", "Si", "Si", "Si", "Co", "Co", "Co", "Co", "Co", "Co", "Co", "Co", "Si", "Si", "Si", "Si", "Si", "Si", "Si", "Si", "Si", "Si", "Si", "Si", "Si", "Si", "Si", "Si", "Co", "Co", "Co", "Co", "Co", "Co", "Co", "Co", "Si", "Si", "Si", "Si", "Si", "Si", "Si", "Si", "Si", "Si", "Si", "Si", "Si", "Si", "Si", "Si", "Co", "Co", "Co", "Co", "Co", "Co", "Co", "Co", "Si", "Si", "Si", "Si", "Si", "Si", "Si", "Si"], "positions_A": [[-27.975, 2.444, 17.038], [-25.764, 3.635, 18.396], [-29.024, 6.054, 16.405], [-27.334, 7.042, 18.482], [-24.194, 1.99, 16.564], [-21.786, 2.311, 18.496], [-25.404, 5.756, 16.481], [-23.303, 6.576, 18.326], [-26.718, 9.504, 17.02], [-24.55, 10.1, 18.9], [-19.297, 1.863, 16.994], [-17.254, 3.094, 18.586], [-21.39, 5.009, 16.944], [-19.612, 6.776, 18.289], [-22.718, 9.034, 17.011], [-20.718, 10.202, 18.675], [-14.967, 1.942, 17.041], [-12.931, 3.488, 18.314], [-17.497, 5.444, 17.048], [-15.769, 6.702, 18.914], [-18.766, 9.222, 16.819], [-16.531, 9.585, 18.667], [-1.08, 5.251, 14.44], [0.004, 0.041, 14.458], [-4.627, 4.33, 14.447], [-3.569, -0.845, 14.45], [-8.198, 3.547, 14.434], [-7.174, -1.759, 14.423], [-11.828, 2.648, 14.447], [-10.751, -2.656, 14.424], [-6.165, 2.593, 14.589], [-7.108, 7.999, 14.531], [-9.703, 1.814, 14.604], [-10.673, 7.047, 14.541], [-13.22, 0.828, 14.561], [-14.213, 6.121, 14.582], [-2.551, 3.451, 14.56], [-3.509, 8.835, 14.592], [-5.03, 7.124, 14.417], [-4.082, 1.696, 14.456], [-8.53, 6.238, 14.422], [-7.669, 0.878, 14.4], [-12.134, 5.255, 14.462], [-11.106, 0.049, 14.382], [-1.454, 7.92, 14.436], [-0.47, 2.611, 14.427], [-13.993, 4.847, 12.627], [-12.975, -0.441, 12.627], [-3.307, 7.491, 12.627], [-2.29, 2.203, 12.627], [-6.869, 6.61, 12.627], [-5.852, 1.322, 12.627], [-10.431, 5.729, 12.627], [-9.413, 0.441, 12.627], [-4.834, 5.729, 12.627], [-3.816, 0.441, 12.627], [-8.396, 4.847, 12.627], [-7.378, -0.441, 12.627], [-11.958, 3.966, 12.627], [-10.94, -1.322, 12.627], [-1.272, 6.61, 12.627], [-0.254, 1.322, 12.627], [-1.781, -0.441, 12.627], [-2.799, 4.847, 12.627], [-5.343, -1.322, 12.627], [-6.36, 3.966, 12.627], [-8.904, -2.203, 12.627], [-9.922, 3.085, 12.627], [-12.466, -3.085, 12.627], [-13.484, 2.203, 12.627], [-12.721, 7.932, 10.756], [-11.703, 2.644, 10.756], [-16.282, 7.05, 10.756], [-15.265, 1.763, 10.756], [-5.597, 9.694, 10.756], [-4.58, 4.407, 10.756], [-9.159, 8.813, 10.756], [-8.141, 3.525, 10.756], [-3.562, 8.813, 10.753], [-2.544, 3.525, 10.753], [-7.124, 7.932, 10.753], [-6.106, 2.644, 10.753], [-10.685, 7.05, 10.753], [-9.668, 1.763, 10.753], [-14.247, 6.169, 10.753], [-13.23, 0.881, 10.753], [-0.509, 2.644, 10.756], [-1.526, 7.932, 10.756], [-4.071, 1.763, 10.756], [-5.088, 7.05, 10.756], [-7.632, 0.881, 10.756], [-8.65, 6.169, 10.756], [-11.194, 0.0, 10.756], [-12.212, 5.288, 10.756], [-9.413, 0.441, 8.873], [-10.431, 5.729, 8.873], [-12.975, -0.441, 8.873], [-13.993, 4.847, 8.873], [-2.29, 2.203, 8.873], [-3.307, 7.491, 8.873], [-5.852, 1.322, 8.873], [-6.869, 6.61, 8.873], [-0.254, 1.322, 8.894], [-1.272, 6.61, 8.894], [-3.816, 0.441, 8.894], [-4.834, 5.729, 8.894], [-7.378, -0.441, 8.894], [-8.396, 4.847, 8.894], [-10.94, -1.322, 8.894], [-11.958, 3.966, 8.894], [-13.484, 2.203, 8.873], [-12.466, -3.085, 8.873], [-2.799, 4.847, 8.873], [-1.781, -0.441, 8.873], [-6.36, 3.966, 8.873], [-5.343, -1.322, 8.873], [-9.922, 3.085, 8.873], [-8.904, -2.203, 8.873], [-8.141, 3.525, 7.075], [-7.124, -1.763, 7.075], [-11.703, 2.644, 7.075], [-10.685, -2.644, 7.075], [-1.018, 5.288, 7.075], [0.0, 0.0, 7.075], [-4.58, 4.407, 7.075], [-3.562, -0.881, 7.075], [-13.23, 0.881, 6.982], [-14.247, 6.169, 6.982], [-2.544, 3.525, 6.982], [-3.562, 8.813, 6.982], [-6.106, 2.644, 6.982], [-7.124, 7.932, 6.982], [-9.668, 1.763, 6.982], [-10.685, 7.05, 6.982], [-12.212, 5.288, 7.075], [-11.194, 0.0, 7.075], [-15.774, 4.407, 7.075], [-14.756, -0.881, 7.075], [-5.088, 7.05, 7.075], [-4.071, 1.763, 7.075], [-8.65, 6.169, 7.075], [-7.632, 0.881, 7.075]]}}, {"contact_thickness": "6 planes", "contact_strains": [0.0279, -0.0361], "area_A2": 157.85, "weight": 0.5, "values": {"electron_barrier_eV": 0.91, "hole_barrier_eV": 0.56, "work_function_of_slab_underside_eV": 4.997, "vacuum_level_change_on_adding_sheet_eV": -0.549, "rigid_work_of_separation_J_per_m2": 1.41, "spacing_between_outer_planes_A": 2.373}, "largest_force_eV_per_A": 0.026, "structure_from_learned_potential": {"cell_A": [[-2.035, 10.576, 0.0], [-14.247, -3.525, 0.0], [0.0, 0.0, 27.863]], "symbols": ["Sb", "Sb", "Sb", "Sb", "Sb", "Sb", "Sb", "Sb", "Sb", "Sb", "Sb", "Sb", "Sb", "Sb", "Sb", "Sb", "Sb", "Sb", "Sb", "Sb", "Sb", "Sb", "Si", "Si", "Si", "Si", "Si", "Si", "Si", "Si", "Co", "Co", "Co", "Co", "Co", "Co", "Co", "Co", "Si", "Si", "Si", "Si", "Si", "Si", "Si", "Si", "Si", "Si", "Si", "Si", "Si", "Si", "Si", "Si", "Co", "Co", "Co", "Co", "Co", "Co", "Co", "Co", "Si", "Si", "Si", "Si", "Si", "Si", "Si", "Si", "Si", "Si", "Si", "Si", "Si", "Si", "Si", "Si", "Co", "Co", "Co", "Co", "Co", "Co", "Co", "Co", "Si", "Si", "Si", "Si", "Si", "Si", "Si", "Si", "Si", "Si", "Si", "Si", "Si", "Si", "Si", "Si", "Co", "Co", "Co", "Co", "Co", "Co", "Co", "Co", "Si", "Si", "Si", "Si", "Si", "Si", "Si", "Si", "Si", "Si", "Si", "Si", "Si", "Si", "Si", "Si", "Co", "Co", "Co", "Co", "Co", "Co", "Co", "Co", "Si", "Si", "Si", "Si", "Si", "Si", "Si", "Si", "Co", "Co", "Co", "Co", "Co", "Co", "Co", "Co", "Si", "Si", "Si", "Si", "Si", "Si", "Si", "Si", "Si", "Si", "Si", "Si", "Si", "Si", "Si", "Si"], "positions_A": [[-28.0, 2.415, 18.9], [-25.775, 3.525, 20.319], [-29.028, 6.103, 18.313], [-27.257, 6.945, 20.421], [-24.224, 1.916, 18.402], [-21.982, 2.259, 20.303], [-25.391, 5.667, 18.456], [-23.29, 6.61, 20.241], [-26.712, 9.383, 18.927], [-24.638, 10.041, 20.862], [-19.386, 1.905, 18.934], [-17.357, 3.17, 20.512], [-21.386, 5.082, 18.814], [-19.648, 6.856, 20.204], [-22.762, 9.106, 18.921], [-20.758, 10.267, 20.629], [-15.124, 1.991, 18.936], [-12.944, 3.45, 20.158], [-17.545, 5.498, 18.92], [-15.784, 6.637, 20.864], [-18.807, 9.301, 18.757], [-16.519, 9.433, 20.585], [-1.064, 5.253, 16.323], [0.012, 0.016, 16.317], [-4.633, 4.344, 16.36], [-3.565, -0.839, 16.341], [-8.209, 3.535, 16.317], [-7.15, -1.738, 16.315], [-11.814, 2.652, 16.324], [-10.752, -2.656, 16.309], [-6.171, 2.588, 16.492], [-7.11, 7.993, 16.425], [-9.716, 1.795, 16.494], [-10.672, 7.067, 16.44], [-13.228, 0.821, 16.45], [-14.208, 6.128, 16.456], [-2.56, 3.438, 16.463], [-3.521, 8.839, 16.473], [-5.04, 7.126, 16.297], [-4.095, 1.705, 16.351], [-8.561, 6.258, 16.281], [-7.668, 0.874, 16.299], [-12.14, 5.253, 16.349], [-11.123, 0.057, 16.265], [-1.469, 7.952, 16.307], [-0.487, 2.617, 16.313], [-13.993, 4.847, 14.527], [-12.975, -0.441, 14.527], [-3.307, 7.491, 14.527], [-2.29, 2.203, 14.527], [-6.869, 6.61, 14.527], [-5.852, 1.322, 14.527], [-10.431, 5.729, 14.527], [-9.413, 0.441, 14.527], [-4.834, 5.729, 14.497], [-3.816, 0.441, 14.497], [-8.396, 4.847, 14.497], [-7.378, -0.441, 14.497], [-11.958, 3.966, 14.497], [-10.94, -1.322, 14.497], [-1.272, 6.61, 14.497], [-0.254, 1.322, 14.497], [-1.781, -0.441, 14.527], [-2.799, 4.847, 14.527], [-5.343, -1.322, 14.527], [-6.36, 3.966, 14.527], [-8.904, -2.203, 14.527], [-9.922, 3.085, 14.527], [-12.466, -3.085, 14.527], [-13.484, 2.203, 14.527], [-12.721, 7.932, 12.616], [-11.703, 2.644, 12.616], [-16.282, 7.05, 12.616], [-15.265, 1.763, 12.616], [-5.597, 9.694, 12.616], [-4.58, 4.407, 12.616], [-9.159, 8.813, 12.616], [-8.141, 3.525, 12.616], [-3.562, 8.813, 12.664], [-2.544, 3.525, 12.664], [-7.124, 7.932, 12.664], [-6.106, 2.644, 12.664], [-10.685, 7.05, 12.664], [-9.668, 1.763, 12.664], [-14.247, 6.169, 12.664], [-13.23, 0.881, 12.664], [-0.509, 2.644, 12.616], [-1.526, 7.932, 12.616], [-4.071, 1.763, 12.616], [-5.088, 7.05, 12.616], [-7.632, 0.881, 12.616], [-8.65, 6.169, 12.616], [-11.194, 0.0, 12.616], [-12.212, 5.288, 12.616], [-9.413, 0.441, 10.778], [-10.431, 5.729, 10.778], [-12.975, -0.441, 10.778], [-13.993, 4.847, 10.778], [-2.29, 2.203, 10.778], [-3.307, 7.491, 10.778], [-5.852, 1.322, 10.778], [-6.869, 6.61, 10.778], [-0.254, 1.322, 10.727], [-1.272, 6.61, 10.727], [-3.816, 0.441, 10.727], [-4.834, 5.729, 10.727], [-7.378, -0.441, 10.727], [-8.396, 4.847, 10.727], [-10.94, -1.322, 10.727], [-11.958, 3.966, 10.727], [-13.484, 2.203, 10.778], [-12.466, -3.085, 10.778], [-2.799, 4.847, 10.778], [-1.781, -0.441, 10.778], [-6.36, 3.966, 10.778], [-5.343, -1.322, 10.778], [-9.922, 3.085, 10.778], [-8.904, -2.203, 10.778], [-8.141, 3.525, 8.852], [-7.124, -1.763, 8.852], [-11.703, 2.644, 8.852], [-10.685, -2.644, 8.852], [-1.018, 5.288, 8.852], [0.0, 0.0, 8.852], [-4.58, 4.407, 8.852], [-3.562, -0.881, 8.852], [-13.23, 0.881, 8.912], [-14.247, 6.169, 8.912], [-2.544, 3.525, 8.912], [-3.562, 8.813, 8.912], [-6.106, 2.644, 8.912], [-7.124, 7.932, 8.912], [-9.668, 1.763, 8.912], [-10.685, 7.05, 8.912], [-12.212, 5.288, 8.852], [-11.194, 0.0, 8.852], [-15.774, 4.407, 8.852], [-14.756, -0.881, 8.852], [-5.088, 7.05, 8.852], [-4.071, 1.763, 8.852], [-8.65, 6.169, 8.852], [-7.632, 0.881, 8.852], [-11.958, 3.966, 7.0], [-10.94, -1.322, 7.0], [-15.519, 3.085, 7.0], [-14.502, -2.203, 7.0], [-4.834, 5.729, 7.0], [-3.816, 0.441, 7.0], [-8.396, 4.847, 7.0], [-7.378, -0.441, 7.0], [-8.904, -2.203, 7.061], [-9.922, 3.085, 7.061], [-12.466, -3.085, 7.061], [-13.484, 2.203, 7.061], [-1.781, -0.441, 7.061], [-2.799, 4.847, 7.061], [-5.343, -1.322, 7.061], [-6.36, 3.966, 7.061], [-6.869, 6.61, 7.061], [-5.852, 1.322, 7.061], [-10.431, 5.729, 7.061], [-9.413, 0.441, 7.061], [-13.993, 4.847, 7.061], [-12.975, -0.441, 7.061], [-3.307, 7.491, 7.061], [-2.29, 2.203, 7.061]]}, "structure_after_dft": {"cell_A": [[-2.035, 10.576, 0.0], [-14.247, -3.525, 0.0], [0.0, 0.0, 27.863]], "symbols": ["Sb", "Sb", "Sb", "Sb", "Sb", "Sb", "Sb", "Sb", "Sb", "Sb", "Sb", "Sb", "Sb", "Sb", "Sb", "Sb", "Sb", "Sb", "Sb", "Sb", "Sb", "Sb", "Si", "Si", "Si", "Si", "Si", "Si", "Si", "Si", "Co", "Co", "Co", "Co", "Co", "Co", "Co", "Co", "Si", "Si", "Si", "Si", "Si", "Si", "Si", "Si", "Si", "Si", "Si", "Si", "Si", "Si", "Si", "Si", "Co", "Co", "Co", "Co", "Co", "Co", "Co", "Co", "Si", "Si", "Si", "Si", "Si", "Si", "Si", "Si", "Si", "Si", "Si", "Si", "Si", "Si", "Si", "Si", "Co", "Co", "Co", "Co", "Co", "Co", "Co", "Co", "Si", "Si", "Si", "Si", "Si", "Si", "Si", "Si", "Si", "Si", "Si", "Si", "Si", "Si", "Si", "Si", "Co", "Co", "Co", "Co", "Co", "Co", "Co", "Co", "Si", "Si", "Si", "Si", "Si", "Si", "Si", "Si", "Si", "Si", "Si", "Si", "Si", "Si", "Si", "Si", "Co", "Co", "Co", "Co", "Co", "Co", "Co", "Co", "Si", "Si", "Si", "Si", "Si", "Si", "Si", "Si", "Co", "Co", "Co", "Co", "Co", "Co", "Co", "Co", "Si", "Si", "Si", "Si", "Si", "Si", "Si", "Si", "Si", "Si", "Si", "Si", "Si", "Si", "Si", "Si"], "positions_A": [[-27.977, 2.465, 18.916], [-25.752, 3.662, 20.245], [-29.048, 6.062, 18.287], [-27.326, 7.02, 20.381], [-24.198, 1.977, 18.418], [-21.803, 2.358, 20.363], [-25.417, 5.773, 18.328], [-23.331, 6.614, 20.184], [-26.728, 9.461, 18.912], [-24.591, 10.143, 20.786], [-19.317, 1.918, 18.872], [-17.279, 3.151, 20.473], [-21.398, 5.059, 18.814], [-19.617, 6.83, 20.167], [-22.74, 9.088, 18.91], [-20.739, 10.273, 20.56], [-15.001, 2.009, 18.903], [-12.929, 3.499, 20.18], [-17.5, 5.503, 18.929], [-15.773, 6.776, 20.785], [-18.79, 9.274, 18.716], [-16.555, 9.665, 20.537], [-1.076, 5.239, 16.309], [0.007, 0.044, 16.336], [-4.626, 4.332, 16.327], [-3.567, -0.842, 16.327], [-8.201, 3.54, 16.305], [-7.176, -1.775, 16.29], [-11.82, 2.643, 16.314], [-10.756, -2.666, 16.301], [-6.166, 2.599, 16.479], [-7.105, 8.0, 16.411], [-9.701, 1.804, 16.488], [-10.675, 7.048, 16.412], [-13.217, 0.836, 16.441], [-14.216, 6.12, 16.461], [-2.555, 3.452, 16.442], [-3.51, 8.843, 16.474], [-5.028, 7.134, 16.292], [-4.084, 1.707, 16.324], [-8.533, 6.248, 16.297], [-7.664, 0.896, 16.267], [-12.138, 5.258, 16.336], [-11.112, 0.046, 16.264], [-1.457, 7.919, 16.317], [-0.469, 2.618, 16.305], [-13.993, 4.847, 14.512], [-12.975, -0.441, 14.512], [-3.307, 7.491, 14.512], [-2.29, 2.203, 14.512], [-6.869, 6.61, 14.512], [-5.852, 1.322, 14.512], [-10.431, 5.729, 14.512], [-9.413, 0.441, 14.512], [-4.834, 5.729, 14.503], [-3.816, 0.441, 14.503], [-8.396, 4.847, 14.503], [-7.378, -0.441, 14.503], [-11.958, 3.966, 14.503], [-10.94, -1.322, 14.503], [-1.272, 6.61, 14.503], [-0.254, 1.322, 14.503], [-1.781, -0.441, 14.512], [-2.799, 4.847, 14.512], [-5.343, -1.322, 14.512], [-6.36, 3.966, 14.512], [-8.904, -2.203, 14.512], [-9.922, 3.085, 14.512], [-12.466, -3.085, 14.512], [-13.484, 2.203, 14.512], [-12.721, 7.932, 12.623], [-11.703, 2.644, 12.623], [-16.282, 7.05, 12.623], [-15.265, 1.763, 12.623], [-5.597, 9.694, 12.623], [-4.58, 4.407, 12.623], [-9.159, 8.813, 12.623], [-8.141, 3.525, 12.623], [-3.562, 8.813, 12.647], [-2.544, 3.525, 12.647], [-7.124, 7.932, 12.647], [-6.106, 2.644, 12.647], [-10.685, 7.05, 12.647], [-9.668, 1.763, 12.647], [-14.247, 6.169, 12.647], [-13.23, 0.881, 12.647], [-0.509, 2.644, 12.623], [-1.526, 7.932, 12.623], [-4.071, 1.763, 12.623], [-5.088, 7.05, 12.623], [-7.632, 0.881, 12.623], [-8.65, 6.169, 12.623], [-11.194, 0.0, 12.623], [-12.212, 5.288, 12.623], [-9.413, 0.441, 10.779], [-10.431, 5.729, 10.779], [-12.975, -0.441, 10.779], [-13.993, 4.847, 10.779], [-2.29, 2.203, 10.779], [-3.307, 7.491, 10.779], [-5.852, 1.322, 10.779], [-6.869, 6.61, 10.779], [-0.254, 1.322, 10.751], [-1.272, 6.61, 10.751], [-3.816, 0.441, 10.751], [-4.834, 5.729, 10.751], [-7.378, -0.441, 10.751], [-8.396, 4.847, 10.751], [-10.94, -1.322, 10.751], [-11.958, 3.966, 10.751], [-13.484, 2.203, 10.779], [-12.466, -3.085, 10.779], [-2.799, 4.847, 10.779], [-1.781, -0.441, 10.779], [-6.36, 3.966, 10.779], [-5.343, -1.322, 10.779], [-9.922, 3.085, 10.779], [-8.904, -2.203, 10.779], [-8.141, 3.525, 8.879], [-7.124, -1.763, 8.879], [-11.703, 2.644, 8.879], [-10.685, -2.644, 8.879], [-1.018, 5.288, 8.879], [0.0, 0.0, 8.879], [-4.58, 4.407, 8.879], [-3.562, -0.881, 8.879], [-13.23, 0.881, 8.908], [-14.247, 6.169, 8.908], [-2.544, 3.525, 8.908], [-3.562, 8.813, 8.908], [-6.106, 2.644, 8.908], [-7.124, 7.932, 8.908], [-9.668, 1.763, 8.908], [-10.685, 7.05, 8.908], [-12.212, 5.288, 8.879], [-11.194, 0.0, 8.879], [-15.774, 4.407, 8.879], [-14.756, -0.881, 8.879], [-5.088, 7.05, 8.879], [-4.071, 1.763, 8.879], [-8.65, 6.169, 8.879], [-7.632, 0.881, 8.879], [-11.958, 3.966, 6.994], [-10.94, -1.322, 6.994], [-15.519, 3.085, 6.994], [-14.502, -2.203, 6.994], [-4.834, 5.729, 6.994], [-3.816, 0.441, 6.994], [-8.396, 4.847, 6.994], [-7.378, -0.441, 6.994], [-8.904, -2.203, 7.089], [-9.922, 3.085, 7.089], [-12.466, -3.085, 7.089], [-13.484, 2.203, 7.089], [-1.781, -0.441, 7.089], [-2.799, 4.847, 7.089], [-5.343, -1.322, 7.089], [-6.36, 3.966, 7.089], [-6.869, 6.61, 7.089], [-5.852, 1.322, 7.089], [-10.431, 5.729, 7.089], [-9.413, 0.441, 7.089], [-13.993, 4.847, 7.089], [-12.975, -0.441, 7.089], [-3.307, 7.491, 7.089], [-2.29, 2.203, 7.089]]}}], "notes_on_the_results": {"notes": ["in the first cell, the atoms of the sheet's lowest plane differ in height by 0.6 Å, so the barriers are means over unlike places", "in the second cell, the atoms of the sheet's lowest plane differ in height by 0.6 Å, so the barriers are means over unlike places", "a bond in the sheet has changed by over 10%, so the barriers only say where the free sheet's edges would lie"]}, "run_times": ["starting structure from the learned potential PET-MAD, 2 runs (142 to 166 atoms): 157 to 163 s each on 16 vCPUs (AMD EPYC, Intel Xeon).", "r²SCAN+rVV10 relaxation in our DFT code, 2 runs (142 to 166 atoms): 349 to 450 s each on 60 vCPUs (AMD EPYC).", "r²SCAN+rVV10 single point in our DFT code, 2 runs (142 to 166 atoms): 172 to 252 s each on 60 vCPUs (AMD EPYC).", "r²SCAN+rVV10 single points on the whole and its two parts in our DFT code, 2 runs (142 to 166 atoms): 150 to 250 s each on 60 vCPUs (AMD EPYC)."]}